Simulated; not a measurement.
{"formula": "Ba3Mg2Cu2Sb4", "space_group": "P-3m1", "property": "shifts of the vibrations at Γ with pressure", "method": {"name": "harmonic modes at Γ, from force constants by displacements in r²SCAN+rVV10, in cells with 1% less and more volume, with the shape and atoms relaxed", "program": "The DFT code, with our own scripts for the modes and their slopes", "known_error": "In our tests on 14 insulators without moments, half of 62 measured slopes, all under 10 cm⁻¹ per GPa, were met within 0.4, and nine in ten within 1.1."}, "notes": ["A Grüneisen parameter is −d ln ν/d ln V, and a slope is that times the frequency over the bulk modulus, both at zero pressure and 0 K.", "Under 50 cm⁻¹ neither a Grüneisen parameter nor a slope counts as a value, since a small error in the forces can change them much.", "In our tests, two codes' Grüneisen parameters differed by up to 0.15 for lines above 170 cm⁻¹, and mostly by up to 0.4 for those from 90 to 150, and none under 90 was compared. For a line near 90 cm⁻¹ that pressure softens fast, they were −5.9 and −4.4.", "Polar modes are taken at their transverse frequencies.", "The values leave out spin–orbit coupling.", "The remaining notes are on the crystal's structure and ground state.", "With spin–orbit coupling a gap in r²SCAN+rVV10 is usually too narrow, so it needn't be nearer the real one than the gap without."], "caution": "The crystal's structure or ground state is in some doubt; see the notes after the results.", "structure": {"cell": {"a": 4.66, "c": 17.629}, "sites": [["Ba", "1a", 0, 0, 0], ["Ba", "2c", 0, 0, 0.2658], ["Mg", "2d", "1/3", "2/3", 0.4435], ["Cu", "2d", "1/3", "2/3", 0.8667], ["Sb", "2d", "1/3", "2/3", 0.1328], ["Sb", "2d", "1/3", "2/3", 0.6082]], "relaxed_in": "r²SCAN+rVV10", "starting_structure": "a calculated one, made by putting other elements into a structure from the Materials Project or the Crystallography Open Database and relaxing it with the learned potential PET-OMat"}, "values": {"highest_mode_slope_cm-1_per_GPa": 5.2, "highest_mode_gruneisen_parameter": 0.93, "least_gruneisen_parameter_of_modes_from_50_cm-1": 0.4, "modes": [{"frequency_cm-1": 41, "symmetry": "Eg", "allowed_in": "Raman", "gruneisen_parameter": null, "slope_cm-1_per_GPa": null, "kinetic_energy_and_motion": "Ba 44%, Sb 40%"}, {"frequency_cm-1": 45, "symmetry": "Eu", "allowed_in": "infrared", "gruneisen_parameter": null, "slope_cm-1_per_GPa": null, "kinetic_energy_and_motion": "Sb 53%, Ba 30%"}, {"frequency_cm-1": 66, "symmetry": "A1g", "allowed_in": "Raman", "gruneisen_parameter": 1.2, "slope_cm-1_per_GPa": 1.8, "kinetic_energy_and_motion": "Sb 39%, Ba 32%, Cu 29%"}, {"frequency_cm-1": 66, "symmetry": "A2u", "allowed_in": "infrared", "gruneisen_parameter": 1.2, "slope_cm-1_per_GPa": 1.8, "kinetic_energy_and_motion": "Sb 59%, Ba 18%, Cu 15%"}, {"frequency_cm-1": 69, "symmetry": "Eg", "allowed_in": "Raman", "gruneisen_parameter": 1.5, "slope_cm-1_per_GPa": 2.3, "kinetic_energy_and_motion": "Sb 67%, Cu 23%"}, {"frequency_cm-1": 79, "symmetry": "Eu", "allowed_in": "infrared", "gruneisen_parameter": 2.0, "slope_cm-1_per_GPa": 3.4, "kinetic_energy_and_motion": "Ba 73%, Sb 20%"}, {"frequency_cm-1": 90, "symmetry": "Eg", "allowed_in": "Raman", "gruneisen_parameter": 1.8, "slope_cm-1_per_GPa": 3.5, "kinetic_energy_and_motion": "Ba 51%, Sb 38%"}, {"frequency_cm-1": 91, "symmetry": "Eu", "allowed_in": "infrared", "gruneisen_parameter": 2.1, "slope_cm-1_per_GPa": 4.1, "kinetic_energy_and_motion": "Ba 59%, Sb 21%, Cu 19%"}, {"frequency_cm-1": 98, "symmetry": "A2u", "allowed_in": "infrared", "gruneisen_parameter": 0.4, "slope_cm-1_per_GPa": 0.9, "kinetic_energy_and_motion": "Cu 72%, Sb 21%"}, {"frequency_cm-1": 100, "symmetry": "A1g", "allowed_in": "Raman", "gruneisen_parameter": 0.6, "slope_cm-1_per_GPa": 1.3, "kinetic_energy_and_motion": "Cu 69%, Sb 18%"}, {"frequency_cm-1": 108, "symmetry": "A2u", "allowed_in": "infrared", "gruneisen_parameter": 2.0, "slope_cm-1_per_GPa": 4.7, "kinetic_energy_and_motion": "Ba 56%, Sb 43%"}, {"frequency_cm-1": 114, "symmetry": "A1g", "allowed_in": "Raman", "gruneisen_parameter": 0.9, "slope_cm-1_per_GPa": 2.3, "kinetic_energy_and_motion": "Sb 83%, Ba 16%"}, {"frequency_cm-1": 128, "symmetry": "A2u", "allowed_in": "infrared", "gruneisen_parameter": 1.2, "slope_cm-1_per_GPa": 3.5, "kinetic_energy_and_motion": "Ba 79%, Sb 20%"}, {"frequency_cm-1": 142, "symmetry": "A1g", "allowed_in": "Raman", "gruneisen_parameter": 1.1, "slope_cm-1_per_GPa": 3.5, "kinetic_energy_and_motion": "Sb 59%, Ba 38%"}, {"frequency_cm-1": 149, "symmetry": "Eu", "allowed_in": "infrared", "gruneisen_parameter": 2.5, "slope_cm-1_per_GPa": 8.0, "kinetic_energy_and_motion": "Cu 57%, Sb 43%; stretches Cu–Sb"}, {"frequency_cm-1": 150, "symmetry": "Eg", "allowed_in": "Raman", "gruneisen_parameter": 2.5, "slope_cm-1_per_GPa": 8.0, "kinetic_energy_and_motion": "Cu 57%, Sb 43%; stretches Cu–Sb"}, {"frequency_cm-1": 223, "symmetry": "A1g", "allowed_in": "Raman", "gruneisen_parameter": 1.39, "slope_cm-1_per_GPa": 6.8, "kinetic_energy_and_motion": "Mg 98%; stretches Mg–Sb"}, {"frequency_cm-1": 231, "symmetry": "Eu", "allowed_in": "infrared", "gruneisen_parameter": 1.27, "slope_cm-1_per_GPa": 6.4, "kinetic_energy_and_motion": "Mg 82%, Sb 18%; stretches Mg–Sb"}, {"frequency_cm-1": 248, "symmetry": "Eg", "allowed_in": "Raman", "gruneisen_parameter": 1.3, "slope_cm-1_per_GPa": 7.0, "kinetic_energy_and_motion": "Mg 88%; stretches Mg–Sb"}, {"frequency_cm-1": 258, "symmetry": "A2u", "allowed_in": "infrared", "gruneisen_parameter": 0.93, "slope_cm-1_per_GPa": 5.2, "kinetic_energy_and_motion": "Mg 86%; stretches Mg–Sb"}], "bulk_modulus_GPa": 46, "percent_change_of_axes_for_1_percent_of_volume": {"a": 0.3, "c": 0.4}}, "ground_state": {"method": "r²SCAN+rVV10", "program": "dft", "energy_above_hull_meV_per_atom": 8, "magnetic_order": "none"}, "notes_on_the_results": {"notes": ["A separate calculation of its harmonic spectrum, by frozen waves, found no imaginary mode at its own wavevectors.", "The remaining notes are on the crystal's structure and ground state.", "In r²SCAN+rVV10, a gap as narrow as this crystal's is often half the real one, or less."]}, "run_times": {"this_property": ["r²SCAN+rVV10 relaxation in a fixed cell, 5 runs (11 atoms, 144 k-points): from 7 s (1 step) to 15 s (4 steps) on 16 vCPUs (AMD EPYC), summing to 54 s.", "r²SCAN+rVV10 finite-difference Γ-point phonons with their ground state, 4 runs (11 atoms): from 41 s (98 k-points) to 1.9 min (324 k-points) on 16 vCPUs (AMD EPYC), summing to 5.8 min.", "Together these used 1.8 vCPU-hours."]}}